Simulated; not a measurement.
{"formula": "SrY2S4", "space_group": "Cmcm", "property": "point defect", "of": {"defect": "F on S's site", "site": ["S", "4c", 0, 0.4491, 0.25]}, "method": {"name": "r²SCAN+rVV10 supercell at one k-point, searched from several starting structures in PBEsol, corrected for its size, and set against HSE06's band edges", "program": "VASP 6.6.1, with our DFT code for the band edges and the permittivity, and pydefect 0.10.1 for the correction"}, "notes": ["Charges from +1 to −1 were calculated, in a supercell of 70 atoms whose images lie 11.8 Å apart. There, at one mean-value k-point, away from Γ, VASP relaxed 13 defect structures with PBEsol, and then, with r²SCAN+rVV10, the best at each charge that the defect held. A relaxation stops, often at its first step in the second functional, once it is predicted to gain under 4 meV more in the first or 8 meV in the second, and that gain is counted. One that runs out of steps may have up to 50 meV left. The size correction (after Kumagai and Oba) uses a static permittivity of 14 to 34 by axis. Of three sites it is on the one that is lowest at a charge of +1, by 0.33 and 1.09 eV in PBEsol. Its other charges were started only there, and on another site its levels may differ.", "Only the nearest neighbours are listed, so longer bonds may be left out.", "The remaining notes are on the crystal's structure and ground state.", "The gap in r²SCAN+rVV10 is typically 20 to 30% too narrow, by our tests."], "caution": "Some of these results are doubtful; see the notes after them.", "values": {"host_band_gap_eV": 2.24, "stable_charges": [1, 0], "transition_levels": [{"charges": "+1/0", "above_valence_band_eV": 2.22, "below_conduction_band_eV": 0.02, "kind": "shallow donor"}], "formation_energy_with_fermi_level_at_valence_band_top_eV": {"+1": -1.66, "0": 0.56}, "formation_energy_with_fermi_level_in_mid_gap_eV": -0.54, "growth_for_these_energies": {"favours_the_defect": "most", "chemical_potentials_from_elements_at_0_K_eV": {"F": -5.52, "S": -2.92}, "in_equilibrium_with": ["solid SrS from the Materials Project", "solid Y₅S₆ from Alexandria", "solid YSF from the Materials Project"]}}, "structure": {"cell": {"a": 3.956, "b": 12.995, "c": 13.351}, "sites": [["Sr", "4c", 0, 0.1124, 0.25], ["Y", "8f", 0, 0.3657, 0.0692], ["S", "4a", 0, 0, 0], ["S", "4c", 0, 0.4491, 0.25], ["S", "8f", 0, 0.2701, 0.615]], "relaxed_in": "r²SCAN+rVV10", "starting_structure": "a calculated one from the Alexandria database"}, "ground_state": {"method": "r²SCAN+rVV10", "program": "our DFT code", "energy_above_hull_meV_per_atom": 15, "magnetic_order": "none"}, "notes_on_the_results": {"notes": ["Aligned by the mean electrostatic potential, HSE06's valence-band top lies 0.38 eV below r²SCAN+rVV10's, and its conduction-band bottom 0.16 eV above r²SCAN+rVV10's, whose gap is 1.70 eV with the supercell's settings. Unless it is said below, a deep level stays put while those edges move, so its depth changes by that edge's shift.", "The level (+1/0) is shallow: no deeper state of its electron was found by a search that began in PBEsol, and a hydrogen-like model with a calculated band mass of 0.55 free-electron masses binds it by roughly 0.02 eV.", "At a charge of +1, it has 1 Y at 2.29 Å and 2 Sr at 2.59 Å, where S had 2 Y at 2.65 Å and 2 Sr at 2.90 Å (of which 1 Y is now 3.44 Å away), and lies 0.6 Å off the site.", "At a charge of −1 the extra electrons spread widely from each of the search's usual starting structures that settled in PBEsol, whose conduction band lies too low. So four distorted starting structures were relaxed again at a k-point where that band lies 0.47 eV higher. None gave a settled structure with those electrons localised in the gap. A DX centre isn't ruled out.", "F₂ is taken as no richer than at 1000 K and 1 bar, and all else is at 0 K. With the Fermi level less than 1.66 eV above the valence-band top its energy is below zero, so it would form until it had pushed the Fermi level back.", "The remaining notes are on the crystal's structure and ground state.", "The crystal lies 15 meV per atom above another structure of this formula, one from the Materials Project in space group Pnma."], "on_the_method": {"known_error": "Twenty donors' levels were 0.15 eV from measured ones on average, but the seven deeper than 0.1 eV were 0.4 off and the worst 1.4; formation energies were 0.5 eV off for Schottky and Frenkel pairs, nearly all in halides, and a like calculation of neutral oxygen vacancies was 0.8 eV off."}}, "run_times": {"this_property": ["Our DFT code, r²SCAN single point, 2 runs (14 atoms): 8 s (24 k-points) and 19 s (180 k-points) on 4 vCPUs (AMD EPYC).", "Our DFT code, r²SCAN single point with band energies (14 atoms, 24 k-points, bands at 82 k-points): 12 s on 16 vCPUs (AMD EPYC).", "Our DFT code, r²SCAN single point with band energies, 3 runs (14 atoms): from 11 s (24 k-points, bands at 10 k-points) to 17 s (96 k-points, bands at 4 k-points) on 4 vCPUs (AMD EPYC), summing to 42 s.", "Our DFT code, HSE06 single point with band energies (14 atoms, 24 k-points, bands at 1 k-point): 65 s on 16 vCPUs (AMD EPYC).", "Our DFT code, r²SCAN DFPT Γ-point phonons, permittivity and Born charges with their ground state (14 atoms, 48 k-points, further k-points of its own for the field's response): 69 s on 16 vCPUs (AMD EPYC).", "Our DFT code, r²SCAN DFPT Γ-point phonons with their ground state (14 atoms, 192 k-points): 68 s on 16 vCPUs (AMD EPYC).", "pydefect, finite-size charge corrections, 11 runs: 2 to 3 s each on 4 vCPUs (Intel Xeon), summing to 25 s.", "Its runs, timed or not, include those on the perfect crystal, and any on an element, but not those behind its hull of competing phases."]}}